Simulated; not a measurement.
{"subject": "A step of wet etching: the Sb–O bond of Sb(OH)₂–OSb(OH)₂, attacked in water by H₃PO₄, with 3 further water molecules", "context": "The cluster is a free molecule that stands for one site of the native oxide of a III–V compound of Sb, with no lattice to hold it. The etchant is met in hot phosphoric acid. Clusters and etchants are crossed systematically, so this needn't be a workable etch, and one step's rate isn't a film's etch rate.", "cluster_smiles": "[OH][Sb]([OH])[O:2][Sb:1]([OH])[OH]", "etchant_smiles": "[OH:3]P(O)(O)=O", "numbered_atoms": "1 is the centre, 2 leaves it, and 3 or an atom like it attacks. Protons on N, O, S and halogens are free to move, so the names are of the starting forms.", "total_charge": 0, "method": {"search": "A learned potential (OrbMol-v2), with a correction for the solvent that we fitted to DFT, searched at random for the complexes, intermediates and saddles, with protons passing directly or by way of the other molecules. It kept only paths on which the named etchant breaks the named bond, though a water may bind the centre too, and which leave the cluster's other bonds whole. So an attack by another of the molecules, on another bond or on a capping group may be faster. Most of that search ran on a quicker network that we taught to copy the potential, which then refined the lowest. All structures are closed shells, so no path by way of radicals, or of the solid's own electrons and holes, was searched.", "structures_and_vibrations": "B3LYP-D4 in PySCF, in a C-PCM continuum of water with SMD's radii (but at least 2 Å for metals), then converged the lowest candidates, followed each saddle downhill to both its ends by relaxations in short steps, and gave the vibrations, by differences of its forces. Its basis is def2-SVP on H to F, and def2-TZVP on heavier atoms without the main groups' f functions, with diffuse functions on N, chalcogens and halogens. Every structure, vibration and energy here is from DFT or beyond. ", "energies": "Final energies are single points by PySCF, in the def2-TZVPD basis with density fitting, in SMD's continuum of water at 25 °C, with SMD18's radii for Br and I and at least 2 Å for each metal. Elements past Kr have def2's scalar-relativistic core potentials, and there is no other relativity, no spin–orbit coupling and no counterpoise correction. The second continuum is C-PCM, with 1.2 times the van der Waals radii (1.32 Å for H, and at least 2.4 Å for metals) and no surface tensions. The values in a vacuum are on the same structures. There most ions with two or more negative charges don't bind their last electrons, which only the basis holds in. CCSD(T) is a composite estimate of its basis limit in a vacuum, with ωB97M-V's solvation energy added: Hartree–Fock in quadruple zeta, MP2's correlation extrapolated from triple and quadruple zeta (both by PySCF), and Psi4's DLPNO-CCSD(T) less its local MP2 in triple zeta, with its normal cut-offs, but for a tight one on pairs and looser ones on triples. The bases are jun-cc-pV(n+d)Z for H, B to F and Al to Cl, cc-pwCVnZ for the d block, and aug-cc-pwCVnZ less its highest diffuse shell for the heavier p block, with core potentials from Cu on. The d block's outer cores and the heavier p block's d shells are correlated, and other cores are frozen. On 14 small reactions of ours, the local approximation was 0.014 eV (0.6% of their mean size) from canonical CCSD(T) on average, and at most 0.04 eV (3%), and bound every complex a little too weakly.", "charges_and_bond_orders": "Charges, Wiberg's bond orders (both in intrinsic atomic orbitals) and frontier levels are ωB97M-V's in SMD. Atoms are numbered by their lines in that point's own structure, and angles are in degrees.", "free_energies": "A free energy adds to each method's energy the zero-point and thermal terms of a rigid rotor and harmonic oscillator, with Grimme's free-rotor entropy for soft modes, at 1 mol/L. Each state is the lowest arrangement that was found for it, with no symmetry number or entropy of conformers, so values are for one bond. Changes of conformer and of hydrogen bonds, the moves of protons away from an intermediate's centre or within the reactants' and products' complexes, and a metal's uptake of water are all taken to be fast.", "barriers_and_rates": "The barrier is the largest rise in free energy along the path, from the separate reactants, their complex, or any intermediate that is reached before that rise's top. B3LYP-D4, with estimated thermal terms, judges which minima off the path are so reached. But where such a minimum seemed deep enough to raise the barrier, and its way in lay within about 30 kJ/mol of that top, ωB97M-V at 25 °C settles it for all methods. Every method's barrier is along the path that is lowest by ωB97M-V, which needn't be its own lowest. Rates are Eyring's, with no tunnelling or recrossing. The continuum is that of pure water at 25 °C at every temperature, which is a rough stand-in for a hot or concentrated bath, and its own entropy is counted in the energy. Bringing molecules together costs a gas's entropy here, so a barrier from the separate reactants probably grows too fast with temperature, by roughly 15 kJ/mol in 100 K, and these rates give no reliable activation energy."}, "known_errors": "These calculations missed their check against measurements, in every method. On 31 measured rates of molecules in water, ωB97M-V's barriers are 13 kJ/mol (17%) off on average, which is over a hundredfold in rate. It orders 49 of 53 clearly different pairs of molecules' rates rightly, but its differences are about as far off as the measured ones are large. Against 19 etch rates of Si, Ge and their compounds, each taken as one site's barrier, it's 27 kJ/mol (30%) off, and orders only 16 of 21 clear pairs rightly, so it doesn't predict selectivities. Its 22 activation energies are 30 kJ/mol (51%) too low on average. No molecule tested an oxidation, fluoride's attack on Si, or any bond of Si or Ge but Si–O, and nothing tested HfO₂, ZrO₂, a low-k film or any III–V compound but AlN. In our own tests, three new searches in place of the one, with an earlier and less thorough way of following them up, moved 102 barriers by 4 kJ/mol (6%) on average, 13 of them by over 10, and by at most 26. Converging and vibrating the structures again in a triple-zeta basis on every atom moved 21 smaller cases' barriers by 1.2 kJ/mol (1.4%) on average, and by at most 4. The forces leave out the grid's response. Adding it, on a finer grid, moved 34 structures' free energies by 0.3 kJ/mol on average (0.4% of a typical barrier), and by at most 3.", "separate_reactants": {"about": "The zero of every level is the cluster alone at 1 mol/L, and the etchant together with its waters at 1 mol/L, each in the continuum.", "cluster": {"centre": "Sb5", "centre's_charge": 1.59, "centre's_neighbours": [{"atoms": "Sb5–O4", "group": "O(Sb), which leaves", "length_ang": 2.007, "bond_order": 0.71, "charge": -1.02, "hydrogen_bonds_accepted": 0}, {"atoms": "Sb5–O6", "group": "OH", "length_ang": 2.016, "bond_order": 0.71, "charge": -0.96, "hydrogen_bonds_accepted": 0, "angle_from_the_leaving_atom": 95}, {"atoms": "Sb5–O7", "group": "OH", "length_ang": 2.015, "bond_order": 0.71, "charge": -0.96, "hydrogen_bonds_accepted": 0, "angle_from_the_leaving_atom": 95}], "highest_filled_eV": -9.586, "lowest_empty_eV": 0.542}, "etchant_with_its_waters": {"molecules": "H₃PO₄ + 3 H₂O", "highest_filled_eV": -11.023, "imaginary_modes_counted_as_real_per_cm": ["14i"]}}, "mechanism": "associative: the centre takes a new group, and the bond breaks afterwards", "lowest_path_found": [{"point": "the reactants' complex", "molecules": "Sb₂H₄O₅ + H₃PO₄ + 3 H₂O", "free_energy_at_25_C_kJ_per_mol": {"ωB97M-V": 5.4, "PBE0-D3(BJ)": -5.5, "r²SCAN-D4": -8.9, "LC-ωPBE-D3(BJ)": 2.6, "ωB97M-V in C-PCM": 12.2}, "energy_without_thermal_terms_by_ωB97M-V_kJ_per_mol": -67.6, "centre": "Sb5", "centre's_charge": 1.63, "centre's_neighbours": [{"atoms": "Sb5–O4", "group": "O(Sb), which leaves", "length_ang": 2.006, "bond_order": 0.7, "charge": -0.99, "hydrogen_bonds_accepted": 1}, {"atoms": "Sb5–O6", "group": "OH", "length_ang": 2.065, "bond_order": 0.6, "charge": -0.82, "hydrogen_bonds_accepted": 2, "angle_from_the_leaving_atom": 94}, {"atoms": "Sb5–O7", "group": "OH", "length_ang": 1.991, "bond_order": 0.76, "charge": -0.92, "hydrogen_bonds_accepted": 0, "angle_from_the_leaving_atom": 94}]}, {"point": "saddle 1", "what": "Between the two ends of its descents, Sb5–O12 forms and H27 moves from O15 to O4.", "unstable_mode_per_cm": "549i", "that_mode_mostly_changes": ["O15–H27", "O4–H27"], "free_energy_at_25_C_kJ_per_mol": {"ωB97M-V": 24.6, "PBE0-D3(BJ)": 11.4, "r²SCAN-D4": 9.9, "LC-ωPBE-D3(BJ)": 18.9, "ωB97M-V in C-PCM": 40.4}, "energy_without_thermal_terms_by_ωB97M-V_kJ_per_mol": -43.1, "centre": "Sb5", "centre's_charge": 1.63, "centre's_neighbours": [{"atoms": "Sb5–O4", "group": "OH(Sb), which leaves", "length_ang": 2.069, "bond_order": 0.58, "charge": -0.88, "hydrogen_bonds_accepted": 0}, {"atoms": "Sb5–O6", "group": "OH", "length_ang": 2.033, "bond_order": 0.69, "charge": -0.94, "hydrogen_bonds_accepted": 0, "angle_from_the_leaving_atom": 91}, {"atoms": "Sb5–O7", "group": "OH", "length_ang": 2.032, "bond_order": 0.68, "charge": -0.87, "hydrogen_bonds_accepted": 1, "angle_from_the_leaving_atom": 92}, {"atoms": "Sb5–O12", "group": "O(P)", "length_ang": 2.644, "bond_order": 0.15, "charge": -1.04, "hydrogen_bonds_accepted": 1, "angle_from_the_leaving_atom": 84}], "other_changing_bonds": [{"atoms": "O4–H27", "length_ang": 1.171, "bond_order": 0.46}, {"atoms": "O15–H27", "length_ang": 1.256, "bond_order": 0.38}]}, {"point": "intermediate 1", "what": "an adduct", "molecules": "Sb₂H₇PO₉ + 3 H₂O", "free_energy_at_25_C_kJ_per_mol": {"ωB97M-V": 7.8, "PBE0-D3(BJ)": -2.0, "r²SCAN-D4": -3.0, "LC-ωPBE-D3(BJ)": 5.6, "ωB97M-V in C-PCM": 6.1}, "energy_without_thermal_terms_by_ωB97M-V_kJ_per_mol": -66.5, "centre": "Sb5", "centre's_charge": 1.65, "centre's_neighbours": [{"atoms": "Sb5–O4", "group": "OH(Sb), which leaves", "length_ang": 2.513, "bond_order": 0.2, "charge": -0.89, "hydrogen_bonds_accepted": 0}, {"atoms": "Sb5–O6", "group": "OH", "length_ang": 2.012, "bond_order": 0.71, "charge": -0.88, "hydrogen_bonds_accepted": 1, "angle_from_the_leaving_atom": 82}, {"atoms": "Sb5–O7", "group": "OH", "length_ang": 2.063, "bond_order": 0.62, "charge": -0.89, "hydrogen_bonds_accepted": 1, "angle_from_the_leaving_atom": 164}, {"atoms": "Sb5–O8", "group": "O(P)", "length_ang": 2.086, "bond_order": 0.53, "charge": -0.99, "hydrogen_bonds_accepted": 0, "angle_from_the_leaving_atom": 82}]}, {"point": "held point 1", "what": "No lower saddle was found for this part, in which Sb5–O4 breaks. In its place this is the structure relaxed with O4–Sb5 held apart, from which DFT falls to the bonded side when it's let go.", "force_left_on_that_bond_eV_per_ang": 0.05, "free_energy_at_25_C_kJ_per_mol": {"ωB97M-V": 13.3, "PBE0-D3(BJ)": 3.5, "r²SCAN-D4": 3.1, "LC-ωPBE-D3(BJ)": 10.8, "ωB97M-V in C-PCM": 18.6}, "energy_without_thermal_terms_by_ωB97M-V_kJ_per_mol": -55.8, "centre": "Sb5", "centre's_charge": 1.69, "centre's_neighbours": [{"atoms": "Sb5–O4", "group": "OH(Sb), which leaves", "length_ang": 3.648, "bond_order": 0, "charge": -0.94, "hydrogen_bonds_accepted": 0}, {"atoms": "Sb5–O6", "group": "OH", "length_ang": 2.004, "bond_order": 0.73, "charge": -0.88, "hydrogen_bonds_accepted": 1, "angle_from_the_leaving_atom": 75}, {"atoms": "Sb5–O7", "group": "OH", "length_ang": 2.01, "bond_order": 0.71, "charge": -0.87, "hydrogen_bonds_accepted": 1, "angle_from_the_leaving_atom": 156}, {"atoms": "Sb5–O8", "group": "O(P)", "length_ang": 2.073, "bond_order": 0.55, "charge": -0.99, "hydrogen_bonds_accepted": 0, "angle_from_the_leaving_atom": 72}]}, {"point": "the products' complex", "molecules": "SbH₄PO₆ + SbH₃O₃ + 3 H₂O", "free_energy_at_25_C_kJ_per_mol": {"ωB97M-V": 10.6, "PBE0-D3(BJ)": 0.5, "r²SCAN-D4": 2.6, "LC-ωPBE-D3(BJ)": 7.9, "ωB97M-V in C-PCM": 25.7}, "energy_without_thermal_terms_by_ωB97M-V_kJ_per_mol": -56.6, "centre": "Sb5", "centre's_charge": 1.67, "centre's_neighbours": [{"atoms": "Sb5–O4", "group": "OH(Sb), which leaves", "length_ang": 3.809, "bond_order": 0, "charge": -0.88, "hydrogen_bonds_accepted": 1}, {"atoms": "Sb5–O6", "group": "OH", "length_ang": 2.001, "bond_order": 0.73, "charge": -0.9, "hydrogen_bonds_accepted": 1}, {"atoms": "Sb5–O7", "group": "OH", "length_ang": 1.976, "bond_order": 0.8, "charge": -0.92, "hydrogen_bonds_accepted": 0}, {"atoms": "Sb5–O8", "group": "O(P)", "length_ang": 2.094, "bond_order": 0.51, "charge": -0.98, "hydrogen_bonds_accepted": 1}]}], "barrier": {"at_25_C_kJ_per_mol": {"ωB97M-V": 24.6, "PBE0-D3(BJ)": 16.9, "r²SCAN-D4": 18.7, "LC-ωPBE-D3(BJ)": 18.9, "ωB97M-V in C-PCM": 40.4}, "range_over_the_methods_kJ_per_mol": 23.5, "that_range_as_percent_of_ωB97M-V's_barrier": 95, "by_ωB97M-V_it_runs": "from the separate reactants to saddle 1", "its_parts_by_ωB97M-V_kJ_per_mol": {"energy_in_a_vacuum": -104.7, "the_continuum": 61.6, "zero_point_energy": 3.4, "thermal_enthalpy": -5.0, "minus_T_times_entropy": 69.4}, "the_same_rise_by_the_structures'_B3LYP-D4_kJ_per_mol": -4.0}, "rates": [{"celsius": 25, "barrier_by_ωB97M-V_kJ_per_mol": 24.6, "log10_of_the_rate_per_second_with_1_mol_per_L_of_etchant": {"ωB97M-V": 8.5, "PBE0-D3(BJ)": 9.8, "r²SCAN-D4": 9.5, "LC-ωPBE-D3(BJ)": 9.5, "ωB97M-V in C-PCM": 5.7}, "log10_of_the_dilute_rate_constant_from_the_separate_reactants_by_ωB97M-V_L_per_mol_s": 8.5}, {"celsius": 80, "barrier_by_ωB97M-V_kJ_per_mol": 37.7, "log10_of_the_rate_per_second_with_1_mol_per_L_of_etchant": {"ωB97M-V": 7.3, "PBE0-D3(BJ)": 9.3, "r²SCAN-D4": 9.5, "LC-ωPBE-D3(BJ)": 8.2, "ωB97M-V in C-PCM": 5.0}}, {"celsius": 160, "barrier_by_ωB97M-V_kJ_per_mol": 56.7, "log10_of_the_rate_per_second_with_1_mol_per_L_of_etchant": {"ωB97M-V": 6.1, "PBE0-D3(BJ)": 7.7, "r²SCAN-D4": 7.9, "LC-ωPBE-D3(BJ)": 6.8, "ωB97M-V in C-PCM": 4.2}}], "another_path": {"mechanism": "associative: the centre takes a new group, and the bond breaks afterwards", "points": ["the reactants' complex", "saddle 1", "intermediate 1", {"point": "saddle 2", "what": "Between the two ends of its descents, H28 moves from O15 to O7.", "unstable_mode_per_cm": "576i", "that_mode_mostly_changes": ["O7–H28", "O15–H28"], "free_energy_at_25_C_kJ_per_mol": {"ωB97M-V": 21.9, "PBE0-D3(BJ)": 7.8, "r²SCAN-D4": 4.1, "LC-ωPBE-D3(BJ)": 15.9, "ωB97M-V in C-PCM": 30.5}, "energy_without_thermal_terms_by_ωB97M-V_kJ_per_mol": -47.0, "centre": "Sb5", "centre's_charge": 1.66, "centre's_neighbours": [{"atoms": "Sb5–O4", "group": "OH(Sb), which leaves", "length_ang": 2.411, "bond_order": 0.27, "charge": -0.88, "hydrogen_bonds_accepted": 0}, {"atoms": "Sb5–O6", "group": "OH", "length_ang": 2.023, "bond_order": 0.69, "charge": -0.86, "hydrogen_bonds_accepted": 2, "angle_from_the_leaving_atom": 85}, {"atoms": "Sb5–O7", "group": "OH", "length_ang": 2.153, "bond_order": 0.48, "charge": -0.81, "hydrogen_bonds_accepted": 1, "angle_from_the_leaving_atom": 162}, {"atoms": "Sb5–O8", "group": "O(P)", "length_ang": 2.028, "bond_order": 0.61, "charge": -1.0, "hydrogen_bonds_accepted": 0, "angle_from_the_leaving_atom": 82}], "other_changing_bonds": [{"atoms": "O7–H28", "length_ang": 1.249, "bond_order": 0.39}, {"atoms": "O15–H28", "length_ang": 1.172, "bond_order": 0.45}]}, {"point": "intermediate 2", "what": "an adduct", "molecules": "Sb₂H₇PO₉ + 3 H₂O", "free_energy_at_25_C_kJ_per_mol": {"ωB97M-V": 19.3, "PBE0-D3(BJ)": 10.4, "r²SCAN-D4": 9.6, "LC-ωPBE-D3(BJ)": 16.8, "ωB97M-V in C-PCM": 36.6}, "energy_without_thermal_terms_by_ωB97M-V_kJ_per_mol": -56.5, "centre": "Sb5", "centre's_charge": 1.68, "centre's_neighbours": [{"atoms": "Sb5–O4", "group": "OH(Sb), which leaves", "length_ang": 2.248, "bond_order": 0.38, "charge": -0.86, "hydrogen_bonds_accepted": 0}, {"atoms": "Sb5–O6", "group": "OH", "length_ang": 2.017, "bond_order": 0.7, "charge": -0.86, "hydrogen_bonds_accepted": 2, "angle_from_the_leaving_atom": 88}, {"atoms": "Sb5–O7", "group": "OH₂", "length_ang": 2.338, "bond_order": 0.31, "charge": -0.74, "hydrogen_bonds_accepted": 0, "angle_from_the_leaving_atom": 163}, {"atoms": "Sb5–O8", "group": "O(P)", "length_ang": 2.019, "bond_order": 0.62, "charge": -0.99, "hydrogen_bonds_accepted": 0, "angle_from_the_leaving_atom": 86}]}, {"point": "held point 2", "what": "No lower saddle was found for this part, in which Sb5–O4 breaks. In its place this is the structure relaxed with O4–Sb5 held apart, from which DFT falls to the bonded side when it's let go.", "force_left_on_that_bond_eV_per_ang": 0.05, "free_energy_at_25_C_kJ_per_mol": {"ωB97M-V": 27.1, "PBE0-D3(BJ)": 16.8, "r²SCAN-D4": 17.1, "LC-ωPBE-D3(BJ)": 22.9, "ωB97M-V in C-PCM": 53.6}, "energy_without_thermal_terms_by_ωB97M-V_kJ_per_mol": -38.0, "centre": "Sb5", "centre's_charge": 1.74, "centre's_neighbours": [{"atoms": "Sb5–O4", "group": "OH(Sb), which leaves", "length_ang": 3.648, "bond_order": 0, "charge": -0.88, "hydrogen_bonds_accepted": 1}, {"atoms": "Sb5–O6", "group": "OH₂", "length_ang": 2.117, "bond_order": 0.54, "charge": -0.73, "hydrogen_bonds_accepted": 0, "angle_from_the_leaving_atom": 72}, {"atoms": "Sb5–O7", "group": "OH", "length_ang": 2.0, "bond_order": 0.74, "charge": -0.86, "hydrogen_bonds_accepted": 1, "angle_from_the_leaving_atom": 157}, {"atoms": "Sb5–O8", "group": "O(P)", "length_ang": 2.008, "bond_order": 0.66, "charge": -0.98, "hydrogen_bonds_accepted": 0, "angle_from_the_leaving_atom": 76}]}, "the products' complex"], "barrier_at_25_C_kJ_per_mol": {"ωB97M-V": 31.9, "PBE0-D3(BJ)": 27.8, "r²SCAN-D4": 29.1, "LC-ωPBE-D3(BJ)": 29.0, "ωB97M-V in C-PCM": 69.0}}, "other_minima": [{"point": "intermediate 3", "what": "an adduct", "molecules": "Sb₂H₇PO₉ + 3 H₂O", "free_energy_at_25_C_kJ_per_mol": {"ωB97M-V": 12.3, "PBE0-D3(BJ)": 0.9, "r²SCAN-D4": 1.0, "LC-ωPBE-D3(BJ)": 8.9, "ωB97M-V in C-PCM": 26.5}, "energy_without_thermal_terms_by_ωB97M-V_kJ_per_mol": -66.8, "centre": "Sb5", "centre's_charge": 1.67, "centre's_neighbours": [{"atoms": "Sb5–O4", "group": "O(Sb), which leaves", "length_ang": 1.984, "bond_order": 0.73, "charge": -0.98, "hydrogen_bonds_accepted": 1}, {"atoms": "Sb5–O6", "group": "OH₂", "length_ang": 2.393, "bond_order": 0.28, "charge": -0.74, "hydrogen_bonds_accepted": 0, "angle_from_the_leaving_atom": 86}, {"atoms": "Sb5–O7", "group": "OH₂", "length_ang": 2.272, "bond_order": 0.38, "charge": -0.75, "hydrogen_bonds_accepted": 0, "angle_from_the_leaving_atom": 89}, {"atoms": "Sb5–O11", "group": "O(P)", "length_ang": 2.019, "bond_order": 0.64, "charge": -1.0, "hydrogen_bonds_accepted": 0, "angle_from_the_leaving_atom": 100}]}, {"point": "intermediate 4", "what": "an adduct", "molecules": "Sb₂H₇PO₉ + 3 H₂O", "free_energy_at_25_C_kJ_per_mol": {"ωB97M-V": -4.8, "PBE0-D3(BJ)": -11.0, "r²SCAN-D4": -12.0, "LC-ωPBE-D3(BJ)": -6.1, "ωB97M-V in C-PCM": -15.4}, "energy_without_thermal_terms_by_ωB97M-V_kJ_per_mol": -76.5, "centre": "Sb5", "centre's_charge": 1.64, "centre's_neighbours": [{"atoms": "Sb5–O4", "group": "O(Sb), which leaves", "length_ang": 1.961, "bond_order": 0.77, "charge": -1.01, "hydrogen_bonds_accepted": 0}, {"atoms": "Sb5–O6", "group": "OH₂", "length_ang": 2.634, "bond_order": 0.17, "charge": -0.79, "hydrogen_bonds_accepted": 0, "angle_from_the_leaving_atom": 78}, {"atoms": "Sb5–O7", "group": "OH", "length_ang": 2.074, "bond_order": 0.61, "charge": -0.89, "hydrogen_bonds_accepted": 1, "angle_from_the_leaving_atom": 90}, {"atoms": "Sb5–O11", "group": "O(P)", "length_ang": 2.068, "bond_order": 0.53, "charge": -0.99, "hydrogen_bonds_accepted": 0, "angle_from_the_leaving_atom": 100}]}], "ways_into_side_wells": [{"from": "intermediate 1", "to": "an adduct", "point": "held point 3", "what": "No lower saddle was found for this part, in which Sb5–O14 forms. In its place this is the structure relaxed with Sb5–O14 held apart, from which DFT falls to the bonded side when it's let go.", "force_left_on_that_bond_eV_per_ang": 0.03, "free_energy_at_25_C_kJ_per_mol": {"ωB97M-V": 27.0, "PBE0-D3(BJ)": 23.5, "r²SCAN-D4": 22.8, "LC-ωPBE-D3(BJ)": 25.6, "ωB97M-V in C-PCM": 39.3}, "energy_without_thermal_terms_by_ωB97M-V_kJ_per_mol": -41.8, "centre": "Sb5", "centre's_charge": 1.63, "centre's_neighbours": [{"atoms": "Sb5–O4", "group": "OH(Sb), which leaves", "length_ang": 2.488, "bond_order": 0.22, "charge": -0.87, "hydrogen_bonds_accepted": 0}, {"atoms": "Sb5–O6", "group": "OH", "length_ang": 2.09, "bond_order": 0.59, "charge": -0.89, "hydrogen_bonds_accepted": 1, "angle_from_the_leaving_atom": 161}, {"atoms": "Sb5–O7", "group": "OH", "length_ang": 2.011, "bond_order": 0.71, "charge": -0.88, "hydrogen_bonds_accepted": 1, "angle_from_the_leaving_atom": 86}, {"atoms": "Sb5–O8", "group": "O(P)", "length_ang": 2.099, "bond_order": 0.53, "charge": -0.99, "hydrogen_bonds_accepted": 0, "angle_from_the_leaving_atom": 79}, {"atoms": "Sb5–O14", "group": "OH₂", "length_ang": 3.649, "bond_order": 0, "charge": -0.85, "hydrogen_bonds_accepted": 0, "angle_from_the_leaving_atom": 105}]}, {"from": "an adduct", "to": "an adduct", "point": "saddle 3", "what": "Between the two ends of its descents, H26 moves from O11 to O7.", "unstable_mode_per_cm": "798i", "that_mode_mostly_changes": ["O11–H26", "O7–H26"], "free_energy_at_25_C_kJ_per_mol": {"ωB97M-V": 20.6, "PBE0-D3(BJ)": 13.6, "r²SCAN-D4": 9.1, "LC-ωPBE-D3(BJ)": 19.1, "ωB97M-V in C-PCM": 27.6}, "energy_without_thermal_terms_by_ωB97M-V_kJ_per_mol": -40.6, "centre": "Sb5", "centre's_charge": 1.65, "centre's_neighbours": [{"atoms": "Sb5–O4", "group": "OH(Sb), which leaves", "length_ang": 2.644, "bond_order": 0.15, "charge": -0.87, "hydrogen_bonds_accepted": 0}, {"atoms": "Sb5–O6", "group": "OH", "length_ang": 2.055, "bond_order": 0.64, "charge": -0.9, "hydrogen_bonds_accepted": 1, "angle_from_the_leaving_atom": 157}, {"atoms": "Sb5–O7", "group": "OH₂", "length_ang": 2.091, "bond_order": 0.57, "charge": -0.78, "hydrogen_bonds_accepted": 0, "angle_from_the_leaving_atom": 79}, {"atoms": "Sb5–O8", "group": "O(P)", "length_ang": 2.128, "bond_order": 0.5, "charge": -1.01, "hydrogen_bonds_accepted": 0, "angle_from_the_leaving_atom": 80}, {"atoms": "Sb5–O14", "group": "OH₂", "length_ang": 2.509, "bond_order": 0.22, "charge": -0.76, "hydrogen_bonds_accepted": 0, "angle_from_the_leaving_atom": 107}], "other_changing_bonds": [{"atoms": "O7–H26", "length_ang": 1.201, "bond_order": 0.43}, {"atoms": "O11–H26", "length_ang": 1.217, "bond_order": 0.41}]}, {"from": "an adduct", "to": "intermediate 2", "point": "held point 4", "what": "No lower saddle was found for this part, in which Sb5–O14 breaks. In its place this is the structure relaxed with Sb5–O14 held apart, from which DFT falls to the bonded side when it's let go.", "force_left_on_that_bond_eV_per_ang": 0.04, "free_energy_at_25_C_kJ_per_mol": {"ωB97M-V": 40.4, "PBE0-D3(BJ)": 35.4, "r²SCAN-D4": 35.6, "LC-ωPBE-D3(BJ)": 37.4, "ωB97M-V in C-PCM": 77.4}, "energy_without_thermal_terms_by_ωB97M-V_kJ_per_mol": -24.9, "centre": "Sb5", "centre's_charge": 1.69, "centre's_neighbours": [{"atoms": "Sb5–O4", "group": "OH(Sb), which leaves", "length_ang": 2.512, "bond_order": 0.2, "charge": -0.86, "hydrogen_bonds_accepted": 0}, {"atoms": "Sb5–O6", "group": "OH", "length_ang": 2.055, "bond_order": 0.64, "charge": -0.9, "hydrogen_bonds_accepted": 1, "angle_from_the_leaving_atom": 157}, {"atoms": "Sb5–O7", "group": "OH₂", "length_ang": 2.141, "bond_order": 0.51, "charge": -0.72, "hydrogen_bonds_accepted": 0, "angle_from_the_leaving_atom": 81}, {"atoms": "Sb5–O8", "group": "O(P)", "length_ang": 2.03, "bond_order": 0.64, "charge": -0.98, "hydrogen_bonds_accepted": 0, "angle_from_the_leaving_atom": 78}, {"atoms": "Sb5–O14", "group": "OH₂", "length_ang": 3.649, "bond_order": 0, "charge": -0.84, "hydrogen_bonds_accepted": 0, "angle_from_the_leaving_atom": 110}]}, {"from": "intermediate 2", "to": "intermediate 4", "point": "saddle 4", "what": "Between the two ends of its descents, H25 moves from O4 to O14.", "unstable_mode_per_cm": "807i", "that_mode_mostly_changes": ["O4–H25", "O14–H25"], "free_energy_at_25_C_kJ_per_mol": {"ωB97M-V": 25.4, "PBE0-D3(BJ)": 12.1, "r²SCAN-D4": 8.2, "LC-ωPBE-D3(BJ)": 20.3, "ωB97M-V in C-PCM": 39.5}, "energy_without_thermal_terms_by_ωB97M-V_kJ_per_mol": -43.1, "centre": "Sb5", "centre's_charge": 1.65, "centre's_neighbours": [{"atoms": "Sb5–O4", "group": "O(Sb), which leaves", "length_ang": 2.14, "bond_order": 0.5, "charge": -0.92, "hydrogen_bonds_accepted": 1}, {"atoms": "Sb5–O6", "group": "OH", "length_ang": 2.017, "bond_order": 0.71, "charge": -0.9, "hydrogen_bonds_accepted": 1, "angle_from_the_leaving_atom": 91}, {"atoms": "Sb5–O7", "group": "OH₂", "length_ang": 2.475, "bond_order": 0.22, "charge": -0.76, "hydrogen_bonds_accepted": 0, "angle_from_the_leaving_atom": 164}, {"atoms": "Sb5–O8", "group": "O(P)", "length_ang": 2.03, "bond_order": 0.61, "charge": -1.0, "hydrogen_bonds_accepted": 0, "angle_from_the_leaving_atom": 88}], "other_changing_bonds": [{"atoms": "O4–H25", "length_ang": 1.223, "bond_order": 0.42}, {"atoms": "O14–H25", "length_ang": 1.211, "bond_order": 0.42}]}, {"from": "intermediate 4", "to": "intermediate 3", "point": "saddle 5", "what": "Between the two ends of its descents, H20 moves from O12 to O7.", "unstable_mode_per_cm": "520i", "that_mode_mostly_changes": ["O7–H20", "O12–H20"], "free_energy_at_25_C_kJ_per_mol": {"ωB97M-V": 7.3, "PBE0-D3(BJ)": -5.9, "r²SCAN-D4": -7.6, "LC-ωPBE-D3(BJ)": 2.2, "ωB97M-V in C-PCM": 11.2}, "energy_without_thermal_terms_by_ωB97M-V_kJ_per_mol": -58.6, "note": "By ωB97M-V, with the thermal terms, it lies under a neighbouring minimum, and so is no barrier from that side.", "centre": "Sb5", "centre's_charge": 1.65, "centre's_neighbours": [{"atoms": "Sb5–O4", "group": "O(Sb), which leaves", "length_ang": 1.991, "bond_order": 0.71, "charge": -0.98, "hydrogen_bonds_accepted": 1}, {"atoms": "Sb5–O6", "group": "OH₂", "length_ang": 2.527, "bond_order": 0.2, "charge": -0.77, "hydrogen_bonds_accepted": 0, "angle_from_the_leaving_atom": 84}, {"atoms": "Sb5–O7", "group": "OH", "length_ang": 2.123, "bond_order": 0.53, "charge": -0.84, "hydrogen_bonds_accepted": 1, "angle_from_the_leaving_atom": 91}, {"atoms": "Sb5–O11", "group": "O(P)", "length_ang": 2.054, "bond_order": 0.58, "charge": -0.99, "hydrogen_bonds_accepted": 0, "angle_from_the_leaving_atom": 99}], "other_changing_bonds": [{"atoms": "O7–H20", "length_ang": 1.282, "bond_order": 0.36}, {"atoms": "O12–H20", "length_ang": 1.141, "bond_order": 0.48}]}, {"from": "the reactants' complex", "to": "intermediate 4", "point": "held point 5", "what": "No lower saddle was found for this part, in which Sb5–O12 forms. In its place this is the structure relaxed with Sb5–O12 held apart, from which DFT falls to the bonded side when it's let go.", "force_left_on_that_bond_eV_per_ang": 0.06, "free_energy_at_25_C_kJ_per_mol": {"ωB97M-V": 28.0, "PBE0-D3(BJ)": 15.5, "r²SCAN-D4": 15.2, "LC-ωPBE-D3(BJ)": 25.0, "ωB97M-V in C-PCM": 47.6}, "energy_without_thermal_terms_by_ωB97M-V_kJ_per_mol": -49.1, "centre": "Sb5", "centre's_charge": 1.68, "centre's_neighbours": [{"atoms": "Sb5–O4", "group": "O(Sb), which leaves", "length_ang": 1.971, "bond_order": 0.78, "charge": -0.99, "hydrogen_bonds_accepted": 1}, {"atoms": "Sb5–O6", "group": "OH", "length_ang": 2.011, "bond_order": 0.72, "charge": -0.87, "hydrogen_bonds_accepted": 1, "angle_from_the_leaving_atom": 93}, {"atoms": "Sb5–O7", "group": "OH₂", "length_ang": 2.153, "bond_order": 0.5, "charge": -0.73, "hydrogen_bonds_accepted": 0, "angle_from_the_leaving_atom": 91}, {"atoms": "Sb5–O12", "group": "O(P)", "length_ang": 3.648, "bond_order": 0, "charge": -1.08, "hydrogen_bonds_accepted": 1, "angle_from_the_leaving_atom": 84}]}], "net_reaction": {"about": "That bond's reaction with the neutral reagent, between separate molecules in the continuum with no explicit water, each at 1 mol/L but for water, which is pure. Against eight measured equilibria, ωB97M-V's net reactions are 28 kJ/mol (109%) too favourable for the four in which HF replaces a borate's OH, and 6 (47%) off on average for the rest.", "smiles": "O=P(O)(O)O + [OH][Sb]([OH])[O][Sb]([OH])[OH] >> O=P(O)(O)[O][Sb]([OH])[OH] + [OH][Sb]([OH])[OH]", "free_energy_at_25_C_kJ_per_mol": {"ωB97M-V": -25.3, "PBE0-D3(BJ)": -26.2, "r²SCAN-D4": -27.1, "LC-ωPBE-D3(BJ)": -24.0, "CCSD(T)": -24.5, "ωB97M-V in C-PCM": -6.6}, "energy_without_thermal_terms_by_ωB97M-V_kJ_per_mol": -23.5}, "other_saddles_or_held_points": {"about": "These are the structures' own B3LYP-D4 energies, with no thermal terms, above the reactants' complex. None is on the paths above.", "list": [{"between": ["the products' complex", "an adduct"], "is_a_saddle": false, "energy_kJ_per_mol": 25.4, "changing_bonds_ang": ["O–Sb 3.65"]}]}, "starts_in_the_search": 10564, "series": ["M(OH)₂–OM(OH)₂, in which what changes is the element M", "Sb(OH)₂–OSb(OH)₂ with each etchant"], "structures_ang": {"the separate cluster": ["O -0.974 -0.577 1.499", "Sb 0.594 0.703 1.601", "O -0.220 1.801 0.088", "O 1.659 -0.479 0.419", "Sb 1.257 -1.347 -1.345", "O -0.499 -2.141 -0.751", "O 0.483 0.318 -2.175", "H -1.736 -0.275 2.020", "H 0.125 2.710 0.091", "H -0.848 -1.631 0.017", "H 0.157 0.918 -1.462"], "the reactants' complex": ["O 1.508 -2.214 -0.714", "Sb 2.752 -0.936 -1.651", "O 3.685 -0.322 0.037", "O 1.499 0.618 -1.504", "Sb 1.654 2.266 -0.370", "O 1.162 1.297 1.386", "O -0.253 2.780 -0.616", "O -1.931 0.456 -0.317", "P -1.759 -0.659 0.778", "O -2.363 -1.967 0.426", "O -2.396 -0.031 2.067", "O -0.213 -0.838 1.045", "O -0.910 -2.793 -1.958", "O -0.899 -0.086 -2.548", "O -1.055 2.053 2.833", "H 0.964 -1.763 -0.031", "H 1.948 1.095 1.922", "H 4.622 -0.582 0.036", "H -0.868 2.042 -0.419", "H -0.211 1.912 2.338", "H -1.563 0.216 -1.268", "H -1.924 0.814 2.396", "H 0.334 0.014 1.193", "H 0.002 -2.714 -1.590", "H 0.013 0.190 -2.269", "H -0.890 -1.074 -2.503", "H -1.483 -2.651 -1.176", "H -1.424 2.877 2.477"], "saddle 1": ["O -1.417 1.457 2.766", "Sb 0.024 0.044 2.884", "O -1.104 -1.317 1.958", "O 0.926 0.656 1.135", "Sb 0.544 2.221 -0.164", "O 0.717 3.557 1.358", "O -1.462 2.048 0.117", "O -0.773 -2.178 -1.767", "P -1.134 -0.730 -1.816", "O -2.052 -0.359 -0.563", "O -2.090 -0.568 -3.105", "O -0.026 0.300 -1.890", "O 2.520 -0.453 -2.286", "O 0.595 -2.991 0.441", "O 2.424 -1.067 0.314", "H -1.340 2.112 3.481", "H -1.487 -0.996 1.110", "H 0.185 3.308 2.133", "H -1.620 2.010 1.093", "H 1.577 -0.143 -2.247", "H -1.919 0.619 -0.293", "H -2.344 0.350 -3.295", "H 2.569 -0.873 -0.656", "H 3.043 0.336 -2.493", "H 0.119 -2.780 -0.402", "H 0.034 -2.544 1.114", "H 1.672 -0.150 0.731", "H 1.820 -1.870 0.342"], "intermediate 1": ["O 1.626 -2.340 -0.253", "Sb 2.659 -1.187 -1.526", "O 3.378 -0.026 -0.031", "O 1.171 0.157 -1.803", "Sb 0.166 2.095 -0.558", "O 1.314 1.384 0.934", "O -0.593 3.322 0.917", "O -1.323 0.689 -0.157", "P -1.508 -0.456 0.877", "O -2.115 -1.695 0.325", "O -2.406 0.076 2.052", "O -0.064 -0.747 1.480", "O -0.752 -3.064 -1.609", "O -0.739 -0.975 -3.355", "O -1.586 2.259 3.125", "H 1.077 -1.822 0.377", "H 2.136 0.946 0.581", "H 4.202 0.421 -0.287", "H -1.178 3.998 0.539", "H -0.849 2.105 3.736", "H -0.440 -1.262 -4.231", "H -2.077 0.933 2.510", "H 0.542 0.067 1.428", "H 0.147 -2.963 -1.224", "H 0.486 -0.193 -2.438", "H -0.775 -1.802 -2.804", "H -1.319 -2.626 -0.929", "H -1.181 2.707 2.325"], "held point 1": ["O 1.483 -2.169 -0.490", "Sb 2.621 -1.097 -1.774", "O 3.179 0.354 -0.464", "O 1.164 0.130 -2.361", "Sb 0.277 2.772 -0.006", "O 1.336 1.458 1.073", "O -0.351 3.547 1.739", "O -1.310 1.443 -0.124", "P -1.658 0.056 0.495", "O -2.303 -0.885 -0.454", "O -2.609 0.295 1.724", "O -0.297 -0.531 1.067", "O -0.064 -3.799 -2.075", "O -1.113 -1.326 -2.892", "O -1.629 1.923 3.466", "H 0.832 -1.621 0.001", "H 2.081 1.065 0.526", "H 4.056 0.179 -0.082", "H -0.825 4.387 1.612", "H -0.963 1.492 4.023", "H -1.594 -1.137 -2.052", "H -2.234 0.916 2.445", "H 0.408 0.192 1.207", "H 0.533 -4.281 -2.667", "H 0.341 -0.375 -2.597", "H -0.772 -2.238 -2.755", "H 0.532 -3.296 -1.465", "H -1.121 2.546 2.882"], "the products' complex": ["O 0.377 2.039 -2.259", "Sb -1.597 2.327 -2.194", "O -2.034 0.380 -1.771", "O -1.552 2.722 -0.214", "Sb 1.738 1.519 1.280", "O -0.200 1.522 1.778", "O 2.254 0.241 2.696", "O 1.434 0.189 -0.308", "P 0.957 -1.259 -0.639", "O -0.611 -1.290 -0.467", "O 1.487 -2.263 0.444", "O 1.419 -1.687 -1.988", "O 1.012 0.023 -4.156", "O 0.606 -1.952 2.873", "O -1.641 -0.735 2.156", "H 0.712 1.417 -1.577", "H -2.438 -0.072 -2.531", "H -0.726 1.986 1.070", "H 1.643 -0.521 2.842", "H -2.321 3.246 0.069", "H -1.143 -0.600 -1.009", "H 1.136 -2.179 1.389", "H 0.768 0.823 -3.647", "H 1.168 -0.638 -3.445", "H -0.321 -1.597 2.760", "H 0.572 -2.686 3.504", "H -1.154 0.128 2.094", "H -1.543 -1.084 1.250"], "saddle 2": ["O 1.259 -2.690 -1.382", "Sb 2.395 -1.370 -2.345", "O 3.203 -0.645 -0.629", "O 0.986 0.105 -2.315", "Sb 0.354 1.811 -0.734", "O 1.252 0.633 0.645", "O -0.604 2.831 0.903", "O -1.365 0.735 -0.712", "P -1.846 -0.643 -0.101", "O -2.454 -1.497 -1.176", "O -2.707 -0.368 1.111", "O -0.486 -1.375 0.380", "O -1.240 -0.846 -3.514", "O 0.760 0.460 3.321", "O -1.605 1.439 2.611", "H 0.600 -2.263 -0.787", "H 2.055 0.195 0.244", "H 4.047 -0.191 -0.790", "H -0.048 3.528 1.291", "H -0.801 0.999 3.014", "H 1.048 0.505 2.376", "H -2.082 0.714 2.076", "H 0.209 -0.721 0.667", "H -1.026 -1.654 -4.003", "H 0.166 -0.202 -2.804", "H 0.788 -0.481 3.552", "H -1.726 -1.152 -2.703", "H -1.131 2.142 1.803"], "intermediate 2": ["O 1.228 -2.700 -1.340", "Sb 2.363 -1.405 -2.323", "O 3.196 -0.675 -0.627", "O 0.943 0.091 -2.289", "Sb 0.355 1.717 -0.851", "O 1.248 0.650 0.609", "O -0.610 2.903 0.917", "O -1.389 0.715 -0.673", "P -1.854 -0.694 -0.111", "O -2.363 -1.550 -1.238", "O -2.786 -0.473 1.050", "O -0.490 -1.384 0.425", "O -1.212 -0.772 -3.535", "O 0.837 0.501 3.321", "O -1.714 1.383 2.720", "H 0.589 -2.267 -0.725", "H 2.056 0.190 0.245", "H 4.035 -0.216 -0.803", "H 0.025 3.479 1.374", "H -0.886 0.972 3.062", "H 1.065 0.558 2.362", "H -2.145 0.680 2.166", "H 0.190 -0.716 0.709", "H -1.003 -1.550 -4.074", "H 0.130 -0.201 -2.821", "H 0.932 -0.438 3.544", "H -1.685 -1.127 -2.731", "H -1.055 2.331 1.635"], "held point 2": ["O 1.530 -2.186 -0.516", "Sb 2.671 -1.335 -1.901", "O 3.240 0.279 -0.766", "O 1.146 -0.217 -2.602", "Sb 0.042 2.464 -0.387", "O 1.408 1.255 0.687", "O -0.558 3.302 1.327", "O -1.370 1.050 -0.191", "P -1.498 -0.333 0.590", "O -2.187 -1.336 -0.285", "O -2.453 -0.031 1.822", "O -0.110 -0.706 1.099", "O -0.803 -3.717 -0.828", "O -1.502 -0.985 -2.984", "O -1.411 1.786 3.401", "H 0.960 -1.580 0.027", "H 2.186 0.893 0.104", "H 4.083 0.134 -0.302", "H -0.273 4.228 1.418", "H -0.643 1.438 3.879", "H -1.815 -1.117 -2.063", "H -2.068 0.635 2.477", "H 0.875 0.415 0.981", "H 0.097 -3.329 -0.816", "H 1.412 0.286 -3.391", "H -0.556 -0.744 -2.869", "H -1.367 -2.940 -0.622", "H -1.037 2.391 2.712"], "intermediate 3": ["O 0.995 -0.359 -2.077", "Sb -0.928 0.190 -2.279", "O -0.349 2.137 -2.402", "O -1.314 0.271 -0.320", "Sb -0.905 1.405 1.256", "O -1.228 3.281 -0.195", "O 0.040 -0.407 2.248", "O 3.456 2.223 1.256", "P 2.438 1.294 0.678", "O 2.697 1.214 -0.895", "O 0.990 1.938 0.808", "O 2.391 -0.117 1.257", "O -3.089 -1.707 0.309", "O 1.525 -2.268 -0.241", "O -0.809 -2.763 1.292", "H 1.102 -1.160 -1.491", "H -0.641 2.537 -3.238", "H -0.922 2.966 -1.099", "H -0.325 -1.286 1.942", "H 1.012 -0.394 1.952", "H 2.029 0.633 -1.384", "H -1.709 -2.548 0.931", "H -2.173 3.487 -0.288", "H -3.445 -2.066 -0.517", "H 0.710 -2.526 0.239", "H 1.908 -1.542 0.307", "H -2.531 -0.936 0.037", "H -0.928 -3.498 1.913"], "intermediate 4": ["O -2.314 -0.917 2.804", "Sb -0.879 -2.156 2.177", "O 0.542 -0.704 2.421", "O -1.250 -1.716 0.271", "Sb -0.318 -1.710 -1.454", "O -2.176 0.123 -1.809", "O 1.247 -2.767 -0.598", "O 2.618 1.076 0.128", "P 1.131 1.256 -0.383", "O 0.206 1.270 0.895", "O 0.817 0.004 -1.229", "O 0.990 2.538 -1.127", "O -2.548 1.112 0.816", "O -1.020 2.350 -2.986", "O 2.822 -1.389 1.028", "H -2.461 -0.182 2.163", "H 1.429 -1.027 2.131", "H -1.779 0.898 -2.278", "H 1.750 -3.249 -1.276", "H 2.302 -1.965 0.391", "H 0.333 0.462 1.544", "H 2.805 0.148 0.477", "H -2.409 0.467 -0.918", "H -3.023 1.942 0.971", "H -0.256 2.470 -2.370", "H -0.620 2.172 -3.851", "H -1.593 1.343 0.842", "H 3.653 -1.849 1.219"], "held point 3": ["O -0.070 -1.048 2.278", "Sb 1.090 0.577 2.714", "O -0.372 1.924 2.747", "O 1.402 0.736 0.715", "Sb -0.013 0.294 -1.284", "O -1.642 0.288 -2.593", "O -1.374 -0.427 0.008", "O -0.564 2.267 -0.827", "P -2.003 2.760 -0.489", "O -2.899 2.395 -1.742", "O -2.496 1.828 0.711", "O -2.124 4.184 -0.119", "O 3.529 -0.835 -0.027", "O 0.118 -3.325 -1.731", "O 1.468 -2.695 0.587", "H -0.475 -1.458 3.061", "H -1.058 1.830 2.056", "H -1.339 0.372 -3.512", "H -0.948 -0.729 0.852", "H 0.603 -3.062 -0.911", "H -2.544 1.560 -2.203", "H 3.822 -0.756 -0.949", "H 4.343 -0.843 0.501", "H 2.238 0.266 0.468", "H 0.422 -2.701 -2.406", "H -2.238 0.867 0.531", "H 0.909 -2.165 1.198", "H 2.216 -2.102 0.366"], "saddle 3": ["O 0.581 -1.537 2.048", "Sb 1.783 0.072 2.402", "O 0.310 1.424 2.434", "O 2.032 0.028 0.394", "Sb 0.458 -0.432 -1.680", "O -1.230 -0.307 -2.846", "O -0.839 -0.846 -0.092", "O 0.055 1.629 -1.337", "P -1.289 2.223 -0.805", "O -2.351 1.963 -1.975", "O -1.707 1.344 0.412", "O -1.233 3.679 -0.499", "O 0.726 4.066 1.518", "O 0.196 -2.919 -1.886", "O 1.382 -3.623 0.424", "H 0.130 -1.856 2.849", "H -0.387 1.318 1.745", "H -1.674 -1.164 -2.960", "H -0.365 -1.184 0.719", "H -0.738 -3.178 -1.824", "H -2.150 1.088 -2.415", "H 0.680 3.169 1.915", "H 0.054 4.025 0.803", "H 2.783 0.575 0.107", "H 0.623 -3.257 -1.048", "H -1.348 0.196 0.221", "H 1.172 -2.882 1.042", "H 2.348 -3.614 0.337"], "held point 4": ["O 0.460 -1.524 2.090", "Sb 1.608 0.128 2.494", "O 0.111 1.430 2.454", "O 1.912 0.190 0.482", "Sb 0.506 -0.321 -1.536", "O -1.141 -0.263 -2.764", "O -0.884 -0.900 -0.014", "O 0.095 1.645 -1.241", "P -1.288 2.274 -0.764", "O -2.271 2.043 -2.010", "O -1.776 1.435 0.416", "O -1.146 3.740 -0.527", "O 0.635 4.090 1.640", "O -0.197 -3.898 -1.680", "O 1.700 -3.225 0.247", "H 0.036 -1.911 2.874", "H -0.553 1.341 1.723", "H -1.493 -1.145 -2.967", "H -0.431 -1.219 0.838", "H 0.481 -3.619 -1.021", "H -2.096 1.150 -2.416", "H 0.549 3.185 2.010", "H 0.027 4.069 0.868", "H 2.847 0.054 0.249", "H 0.011 -3.388 -2.476", "H -1.387 -0.036 0.237", "H 1.297 -2.658 0.943", "H 2.389 -2.669 -0.147"], "saddle 4": ["O 1.570 -2.254 -0.699", "Sb 2.418 -0.891 -1.908", "O 3.377 0.004 -0.362", "O 0.791 0.323 -1.808", "Sb 0.312 2.022 -0.598", "O 1.423 1.289 0.918", "O -0.479 3.507 1.218", "O -1.333 1.025 0.052", "P -1.578 -0.331 0.835", "O -2.203 -1.338 -0.097", "O -2.327 -0.042 2.107", "O -0.095 -0.869 1.188", "O -0.055 -3.435 -2.604", "O -1.157 -0.982 -2.458", "O -1.359 2.138 3.335", "H 0.958 -1.831 -0.052", "H 2.241 0.867 0.543", "H 4.138 0.526 -0.669", "H -0.795 3.012 2.031", "H 0.239 4.085 1.522", "H -1.644 -1.119 -1.578", "H -1.763 1.321 2.930", "H 0.557 -0.116 1.295", "H 0.513 -3.196 -1.832", "H -0.198 -0.306 -2.159", "H -0.795 -1.891 -2.657", "H -0.669 -4.110 -2.277", "H -2.087 2.591 3.786"], "saddle 5": ["O 0.973 -0.364 -2.010", "Sb -0.943 0.209 -2.250", "O -0.323 2.139 -2.377", "O -1.378 0.306 -0.306", "Sb -0.912 1.359 1.318", "O -1.271 3.352 -0.194", "O 0.054 -0.323 2.180", "O 3.457 2.210 1.273", "P 2.406 1.338 0.686", "O 2.705 1.139 -0.853", "O 0.973 1.973 0.784", "O 2.305 -0.080 1.339", "O -3.093 -1.733 0.296", "O 1.509 -2.357 -0.257", "O -0.792 -2.778 1.261", "H 1.067 -1.188 -1.455", "H -0.583 2.535 -3.226", "H -0.946 3.012 -1.073", "H -0.307 -1.200 1.889", "H 1.273 -0.268 1.786", "H 2.010 0.575 -1.342", "H -1.693 -2.560 0.907", "H -2.224 3.494 -0.309", "H -3.436 -2.087 -0.538", "H 0.694 -2.584 0.245", "H 1.943 -1.676 0.295", "H -2.556 -0.942 0.040", "H -0.913 -3.504 1.892"], "held point 5": ["O -0.922 1.511 2.082", "Sb 0.732 0.347 2.284", "O -0.318 -1.251 1.702", "O 1.477 0.816 0.460", "Sb 0.811 1.835 -1.089", "O 0.807 3.573 -0.076", "O -1.226 1.476 -0.493", "O -0.897 -3.382 -1.160", "P -1.117 -1.930 -1.774", "O -1.686 -1.011 -0.711", "O -2.328 -2.182 -2.797", "O 0.111 -1.458 -2.494", "O 1.069 -3.321 0.585", "O -0.205 4.129 2.381", "O 2.417 -1.462 -0.963", "H -0.720 2.450 2.333", "H -0.844 -1.114 0.874", "H 0.811 4.339 -0.676", "H -1.255 1.561 0.524", "H 0.621 -2.641 1.146", "H -1.460 0.482 -0.665", "H -2.078 -2.686 -3.590", "H 1.701 -2.774 0.059", "H -0.128 -3.427 -0.500", "H 0.229 4.007 1.500", "H 0.522 4.271 3.005", "H 2.234 -0.702 -0.370", "H 1.643 -1.454 -1.576"]}, "run_times": ["search by a learned potential (OrbMol-v2) plus a model of solvation (28 atoms): 494 s on 32 vCPUs (AMD EPYC).", "convergence of saddles, with the descents to their ends, by B3LYP-D4 in C-PCM water, in PySCF, 11 runs (28 atoms): 432 to 1,416 s each on 16 vCPUs (AMD EPYC, Intel Xeon).", "relaxation of the lowest candidates by B3LYP-D4 in C-PCM water, in PySCF, 7 runs (28 atoms): 276 to 928 s each on 16 vCPUs (AMD EPYC, Intel Xeon).", "vibrations by B3LYP-D4 in C-PCM water, in PySCF, 17 runs (28 atoms): 863 to 1,951 s each on 32 vCPUs (AMD EPYC, Intel Xeon).", "def2-TZVPD single points in PySCF, in four functionals in SMD water, and in ωB97M-V also in C-PCM and a vacuum, 18 runs (28 atoms): 752 to 1,516 s each on 8 vCPUs (AMD EPYC, Intel Xeon).", "search by a learned potential (OrbMol-v2) plus a model of solvation, 4 runs (11 to 17 atoms): 87 to 428 s each on 16 vCPUs (AMD EPYC, Intel Xeon).", "relaxation of the lowest candidates by B3LYP-D4 in C-PCM water, in PySCF, 6 runs (7 to 17 atoms): 66 to 276 s each on 4 vCPUs (AMD EPYC, Intel Xeon).", "vibrations by B3LYP-D4 in C-PCM water, in PySCF, 4 runs (11 to 17 atoms): 100 to 213 s each on 16 vCPUs (AMD EPYC).", "def2-TZVPD single points in PySCF, in four functionals in SMD water, and in ωB97M-V also in C-PCM and a vacuum, 6 runs (7 to 17 atoms): 68 to 293 s each on 4 vCPUs (AMD EPYC, Intel Xeon).", "search by a learned potential (OrbMol-v2) plus a model of solvation, 2 runs (7 to 8 atoms): 86 to 161 s each on 4 vCPUs (AMD EPYC).", "vibrations by B3LYP-D4 in C-PCM water, in PySCF, 2 runs (7 to 8 atoms): 57 to 79 s each on 4 vCPUs (AMD EPYC)."]}